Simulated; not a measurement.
{"subject": "A step of wet etching: the Si–H bond of Si(CH₃)₃–H, attacked in water by HF, with 3 further water molecules", "context": "The cluster is a free molecule that stands for one site of hydrogen-rich SiC or SiCO, with no lattice to hold it. The etchant is met in dilute HF. Clusters and etchants are crossed systematically, so this needn't be a workable etch, and one step's rate isn't a film's etch rate.", "cluster_smiles": "C[Si:1](C)(C)[H:2]", "etchant_smiles": "[FH:3]", "numbered_atoms": "1 is the centre, 2 leaves it, and 3 or an atom like it attacks. Protons on N, O, S and halogens are free to move, so the names are of the starting forms.", "total_charge": 0, "method": {"search": "A learned potential (OrbMol-v2), with a correction for the solvent that we fitted to DFT, searched at random for the complexes, intermediates and saddles, with protons passing directly or by way of the other molecules. It kept only paths on which the named etchant breaks the named bond, though a water may bind the centre too, and which leave the cluster's other bonds whole. So an attack by another of the molecules, on another bond or on a capping group may be faster. Most of that search ran on a quicker network that we taught to copy the potential, which then refined the lowest. All structures are closed shells, so no path by way of radicals, or of the solid's own electrons and holes, was searched.", "structures_and_vibrations": "B3LYP-D4 in PySCF, in a C-PCM continuum of water with SMD's radii (but at least 2 Å for metals), then converged the lowest candidates, followed each saddle downhill to both its ends by relaxations in short steps, and gave the vibrations, by differences of its forces. Its basis is def2-SVP on H to F, and def2-TZVP on heavier atoms without the main groups' f functions, with diffuse functions on N, chalcogens and halogens. Every structure, vibration and energy here is from DFT or beyond. ", "energies": "Final energies are single points by PySCF, in the def2-TZVPD basis with density fitting, in SMD's continuum of water at 25 °C, with SMD18's radii for Br and I and at least 2 Å for each metal. Elements past Kr have def2's scalar-relativistic core potentials, and there is no other relativity, no spin–orbit coupling and no counterpoise correction. The second continuum is C-PCM, with 1.2 times the van der Waals radii (1.32 Å for H, and at least 2.4 Å for metals) and no surface tensions. The values in a vacuum are on the same structures. There most ions with two or more negative charges don't bind their last electrons, which only the basis holds in. CCSD(T) is a composite estimate of its basis limit in a vacuum, with ωB97M-V's solvation energy added: Hartree–Fock in quadruple zeta, MP2's correlation extrapolated from triple and quadruple zeta (both by PySCF), and Psi4's DLPNO-CCSD(T) less its local MP2 in triple zeta, with its normal cut-offs, but for a tight one on pairs and looser ones on triples. The bases are jun-cc-pV(n+d)Z for H, B to F and Al to Cl, cc-pwCVnZ for the d block, and aug-cc-pwCVnZ less its highest diffuse shell for the heavier p block, with core potentials from Cu on. The d block's outer cores and the heavier p block's d shells are correlated, and other cores are frozen. On 14 small reactions of ours, the local approximation was 0.014 eV (0.6% of their mean size) from canonical CCSD(T) on average, and at most 0.04 eV (3%), and bound every complex a little too weakly.", "charges_and_bond_orders": "Charges, Wiberg's bond orders (both in intrinsic atomic orbitals) and frontier levels are ωB97M-V's in SMD. Atoms are numbered by their lines in that point's own structure, and angles are in degrees.", "free_energies": "A free energy adds to each method's energy the zero-point and thermal terms of a rigid rotor and harmonic oscillator, with Grimme's free-rotor entropy for soft modes, at 1 mol/L. Each state is the lowest arrangement that was found for it, with no symmetry number or entropy of conformers, so values are for one bond. Changes of conformer and of hydrogen bonds, the moves of protons away from an intermediate's centre or within the reactants' and products' complexes, and a metal's uptake of water are all taken to be fast.", "barriers_and_rates": "The barrier is the largest rise in free energy along the path, from the separate reactants, their complex, or any intermediate that is reached before that rise's top. B3LYP-D4, with estimated thermal terms, judges which minima off the path are so reached. But where such a minimum seemed deep enough to raise the barrier, and its way in lay within about 30 kJ/mol of that top, ωB97M-V at 25 °C settles it for all methods. Every method's barrier is along the path that is lowest by ωB97M-V, which needn't be its own lowest. Rates are Eyring's, with no tunnelling or recrossing. The continuum is that of pure water at 25 °C at every temperature, which is a rough stand-in for a hot or concentrated bath, and its own entropy is counted in the energy. Bringing molecules together costs a gas's entropy here, so a barrier from the separate reactants probably grows too fast with temperature, by roughly 15 kJ/mol in 100 K, and these rates give no reliable activation energy."}, "known_errors": "These calculations missed their check against measurements, in every method. On 31 measured rates of molecules in water, ωB97M-V's barriers are 13 kJ/mol (17%) off on average, which is over a hundredfold in rate. It orders 49 of 53 clearly different pairs of molecules' rates rightly, but its differences are about as far off as the measured ones are large. Against 19 etch rates of Si, Ge and their compounds, each taken as one site's barrier, it's 27 kJ/mol (30%) off, and orders only 16 of 21 clear pairs rightly, so it doesn't predict selectivities. Its 22 activation energies are 30 kJ/mol (51%) too low on average. No molecule tested an oxidation, fluoride's attack on Si, or any bond of Si or Ge but Si–O, and nothing tested HfO₂, ZrO₂, a low-k film or any III–V compound but AlN. For Si–Si and Si–H bonds, ωB97M-V's barriers are 4 kJ/mol (5%) off on average against five etch rates of silicon, in baths with no oxidant. In our own tests, three new searches in place of the one, with an earlier and less thorough way of following them up, moved 102 barriers by 4 kJ/mol (6%) on average, 13 of them by over 10, and by at most 26. Converging and vibrating the structures again in a triple-zeta basis on every atom moved 21 smaller cases' barriers by 1.2 kJ/mol (1.4%) on average, and by at most 4. The forces leave out the grid's response. Adding it, on a finer grid, moved 34 structures' free energies by 0.3 kJ/mol on average (0.4% of a typical barrier), and by at most 3.", "separate_reactants": {"about": "The zero of every level is the cluster alone at 1 mol/L, and the etchant together with its waters at 1 mol/L, each in the continuum.", "cluster": {"centre": "Si2", "centre's_charge": 1.24, "centre's_neighbours": [{"atoms": "Si2–H8", "group": "H, which leaves", "length_ang": 1.496, "bond_order": 0.91, "charge": -0.2}, {"atoms": "Si2–C1", "group": "CH₃", "length_ang": 1.874, "bond_order": 0.87, "charge": -0.89, "angle_from_the_leaving_atom": 108}, {"atoms": "Si2–C3", "group": "CH₃", "length_ang": 1.875, "bond_order": 0.87, "charge": -0.89, "angle_from_the_leaving_atom": 108}, {"atoms": "Si2–C4", "group": "CH₃", "length_ang": 1.875, "bond_order": 0.87, "charge": -0.89, "angle_from_the_leaving_atom": 108}], "highest_filled_eV": -10.604, "lowest_empty_eV": 1.305}, "etchant_with_its_waters": {"molecules": "HF + 3 H₂O", "highest_filled_eV": -11.694}}, "mechanism": "direct: no adduct of the new group was found to lie on the path", "lowest_path_found": [{"point": "the reactants' complex", "molecules": "SiC₃H₁₀ + HF + 3 H₂O", "free_energy_at_25_C_kJ_per_mol": {"ωB97M-V": 25.3, "PBE0-D3(BJ)": 24.0, "r²SCAN-D4": 24.2, "LC-ωPBE-D3(BJ)": 24.6, "CCSD(T)": 27.7, "ωB97M-V in C-PCM": 33.3}, "energy_without_thermal_terms_by_ωB97M-V_kJ_per_mol": -17.1, "centre": "Si2", "centre's_charge": 1.23, "centre's_neighbours": [{"atoms": "Si2–H5", "group": "H, which leaves", "length_ang": 1.497, "bond_order": 0.91, "charge": -0.19}, {"atoms": "Si2–C1", "group": "CH₃", "length_ang": 1.874, "bond_order": 0.86, "charge": -0.89, "angle_from_the_leaving_atom": 108}, {"atoms": "Si2–C3", "group": "CH₃", "length_ang": 1.875, "bond_order": 0.87, "charge": -0.89, "angle_from_the_leaving_atom": 108}, {"atoms": "Si2–C4", "group": "CH₃", "length_ang": 1.875, "bond_order": 0.87, "charge": -0.89, "angle_from_the_leaving_atom": 108}], "imaginary_modes_counted_as_real_per_cm": ["14i"]}, {"point": "saddle 1", "what": "Between the two ends of its descents, Si2–F6 forms, Si2–H5 breaks, H19 moves from F6 to O8, H20 moves from O7 to H5, H23 moves from O8 to O9 and H25 moves from O9 to O7.", "unstable_mode_per_cm": "590i", "that_mode_mostly_changes": ["O9–H25", "O7–H25"], "free_energy_at_25_C_kJ_per_mol": {"ωB97M-V": 127.5, "PBE0-D3(BJ)": 128.3, "r²SCAN-D4": 116.8, "LC-ωPBE-D3(BJ)": 131.3, "CCSD(T)": 141.8, "ωB97M-V in C-PCM": 141.9}, "energy_without_thermal_terms_by_ωB97M-V_kJ_per_mol": 76.2, "centre": "Si2", "centre's_charge": 1.33, "centre's_neighbours": [{"atoms": "Si2–H5", "group": "H, which leaves", "length_ang": 1.644, "bond_order": 0.59, "charge": -0.35}, {"atoms": "Si2–C1", "group": "CH₃", "length_ang": 1.902, "bond_order": 0.83, "charge": -0.87, "angle_from_the_leaving_atom": 89}, {"atoms": "Si2–C3", "group": "CH₃", "length_ang": 1.902, "bond_order": 0.83, "charge": -0.87, "angle_from_the_leaving_atom": 89}, {"atoms": "Si2–C4", "group": "CH₃", "length_ang": 1.884, "bond_order": 0.84, "charge": -0.88, "angle_from_the_leaving_atom": 94}, {"atoms": "Si2–F6", "group": "F", "length_ang": 1.918, "bond_order": 0.31, "charge": -0.68, "hydrogen_bonds_accepted": 1, "angle_from_the_leaving_atom": 171}], "other_changing_bonds": [{"atoms": "H5–H20", "length_ang": 1.385, "bond_order": 0.13}, {"atoms": "O7–H20", "length_ang": 1.027, "bond_order": 0.68}, {"atoms": "O7–H25", "length_ang": 1.187, "bond_order": 0.44}, {"atoms": "O8–H23", "length_ang": 1.64, "bond_order": 0.15}, {"atoms": "O9–H25", "length_ang": 1.239, "bond_order": 0.39}]}, {"point": "the products' complex", "molecules": "SiC₃H₉F + H₂ + 3 H₂O", "free_energy_at_25_C_kJ_per_mol": {"ωB97M-V": -78.3, "PBE0-D3(BJ)": -64.5, "r²SCAN-D4": -74.4, "LC-ωPBE-D3(BJ)": -71.9, "CCSD(T)": -78.8, "ωB97M-V in C-PCM": -72.2}, "energy_without_thermal_terms_by_ωB97M-V_kJ_per_mol": -95.2, "centre": "Si2", "centre's_charge": 1.65, "centre's_neighbours": [{"atoms": "Si2–H5", "group": "H₂, which leaves", "length_ang": 4.467, "bond_order": 0, "charge": 0.01}, {"atoms": "Si2–C1", "group": "CH₃", "length_ang": 1.855, "bond_order": 0.84, "charge": -0.92}, {"atoms": "Si2–C3", "group": "CH₃", "length_ang": 1.855, "bond_order": 0.85, "charge": -0.92}, {"atoms": "Si2–C4", "group": "CH₃", "length_ang": 1.856, "bond_order": 0.84, "charge": -0.92}, {"atoms": "Si2–F6", "group": "F", "length_ang": 1.666, "bond_order": 0.58, "charge": -0.58, "hydrogen_bonds_accepted": 1}]}], "barrier": {"at_25_C_kJ_per_mol": {"ωB97M-V": 127.5, "PBE0-D3(BJ)": 128.3, "r²SCAN-D4": 116.8, "LC-ωPBE-D3(BJ)": 131.3, "CCSD(T)": 141.8, "ωB97M-V in C-PCM": 141.9}, "range_over_the_methods_kJ_per_mol": 25.1, "that_range_as_percent_of_ωB97M-V's_barrier": 20, "by_ωB97M-V_it_runs": "from the separate reactants to saddle 1", "its_parts_by_ωB97M-V_kJ_per_mol": {"energy_in_a_vacuum": 119.9, "the_continuum": -43.8, "zero_point_energy": 0.7, "thermal_enthalpy": -1.7, "minus_T_times_entropy": 52.4}, "the_same_rise_by_the_structures'_B3LYP-D4_kJ_per_mol": 145.8}, "rates": [{"celsius": 25, "barrier_by_ωB97M-V_kJ_per_mol": 127.5, "log10_of_the_rate_per_second_with_1_mol_per_L_of_etchant": {"ωB97M-V": -9.5, "PBE0-D3(BJ)": -9.7, "r²SCAN-D4": -7.7, "LC-ωPBE-D3(BJ)": -10.2, "CCSD(T)": -12.1, "ωB97M-V in C-PCM": -12.1}, "log10_of_the_dilute_rate_constant_from_the_separate_reactants_by_ωB97M-V_L_per_mol_s": -9.5}, {"celsius": 80, "barrier_by_ωB97M-V_kJ_per_mol": 137.5, "log10_of_the_rate_per_second_with_1_mol_per_L_of_etchant": {"ωB97M-V": -7.5, "PBE0-D3(BJ)": -7.6, "r²SCAN-D4": -5.9, "LC-ωPBE-D3(BJ)": -8.0, "CCSD(T)": -9.6, "ωB97M-V in C-PCM": -9.6}}], "net_reaction": {"about": "That bond's reaction with the neutral reagent, between separate molecules in the continuum with no explicit water, each at 1 mol/L but for water, which is pure. Against eight measured equilibria, ωB97M-V's net reactions are 28 kJ/mol (109%) too favourable for the four in which HF replaces a borate's OH, and 6 (47%) off on average for the rest. Against the NBS tables (Wagman et al., J. Phys. Chem. Ref. Data 11, Suppl. 2, 1982), ωB97M-V in SMD hydrates a lone HF 14 kJ/mol (43%) too weakly, and a water 4 kJ/mol (16%) too strongly, which by itself makes the side with HF too high.", "smiles": "C[SiH](C)C + F >> C[Si](C)(C)F + [H][H]", "free_energy_at_25_C_kJ_per_mol": {"ωB97M-V": -122.8, "PBE0-D3(BJ)": -112.9, "r²SCAN-D4": -128.9, "LC-ωPBE-D3(BJ)": -117.8, "CCSD(T)": -119.8, "ωB97M-V in C-PCM": -126.5}, "energy_without_thermal_terms_by_ωB97M-V_kJ_per_mol": -117.8}, "other_saddles_or_held_points": {"about": "These are the structures' own B3LYP-D4 energies, with no thermal terms, above the reactants' complex. None is on the paths above.", "list": [{"between": ["the products' complex", "an adduct"], "is_a_saddle": true, "energy_kJ_per_mol": 110.4, "changing_bonds_ang": ["Si–H 1.85", "H–H 1.34", "O–H 1.31", "O–H 1.03", "O–H 1.13"]}, {"between": ["the reactants' complex", "an adduct"], "is_a_saddle": true, "energy_kJ_per_mol": 136.1, "changing_bonds_ang": ["Si–F 2.54"]}]}, "starts_in_the_search": 9864, "series": ["Si–H, with H or CH₃ on the centre, in which what changes is the number of CH₃ groups on the centre", "Si(CH₃)₃–H with each etchant"], "structures_ang": {"the separate cluster": ["C -0.802 -1.274 -0.955", "Si 0.123 0.254 -0.388", "C -0.971 1.323 0.696", "C 1.690 -0.223 0.523", "H -1.103 -1.887 -0.088", "H -1.715 -1.003 -1.512", "H -0.175 -1.900 -1.612", "H 0.505 1.048 -1.597", "H -1.276 0.770 1.601", "H -1.886 1.628 0.161", "H -0.444 2.236 1.018", "H 2.350 -0.835 -0.114", "H 2.254 0.670 0.840", "H 1.449 -0.810 1.425"], "the reactants' complex": ["C -0.150 -0.940 -1.391", "Si -1.819 -0.717 -0.569", "C -2.142 1.092 -0.199", "C -1.913 -1.731 1.005", "H -2.878 -1.201 -1.510", "F 3.108 1.108 -1.344", "O 1.177 0.843 1.903", "O 1.266 2.307 -0.338", "O 3.111 -0.754 0.749", "H 0.016 -1.993 -1.673", "H -0.065 -0.324 -2.301", "H 0.657 -0.642 -0.703", "H -3.159 1.243 0.200", "H -1.425 1.464 0.551", "H -2.036 1.710 -1.107", "H -1.142 -1.398 1.721", "H -1.746 -2.802 0.801", "H -2.897 -1.624 1.492", "H 1.824 0.171 1.577", "H 0.355 0.353 2.059", "H 1.112 1.807 0.514", "H 2.317 1.630 -0.958", "H 0.449 2.208 -0.852", "H 2.776 -1.607 0.431", "H 3.202 -0.207 -0.058"], "saddle 1": ["C -0.475 -1.164 1.196", "Si 0.715 -0.833 -0.251", "C 1.013 0.748 -1.266", "C 1.812 -2.293 -0.715", "H -0.481 -1.245 -1.301", "F 1.940 -0.122 1.042", "O -2.292 0.341 -1.159", "O 0.496 2.001 1.747", "O -1.822 2.080 0.465", "H 0.050 -1.303 2.154", "H -1.198 -0.344 1.331", "H -1.060 -2.073 0.980", "H 1.975 1.231 -1.039", "H 0.994 0.490 -2.338", "H 0.220 1.495 -1.105", "H 1.277 -3.244 -0.553", "H 2.081 -2.248 -1.784", "H 2.744 -2.321 -0.130", "H 1.080 1.224 1.546", "H -1.536 -0.351 -1.243", "H -3.076 -0.150 -0.858", "H 0.332 1.956 2.702", "H -0.929 2.010 0.935", "H -1.825 2.936 0.006", "H -2.036 1.178 -0.358"], "the products' complex": ["C -1.564 -0.449 -0.176", "Si 0.008 -0.723 -1.122", "C -0.283 -1.157 -2.902", "C 1.242 0.646 -0.903", "H -1.565 3.458 -1.144", "F 0.714 -2.068 -0.436", "O 0.226 0.122 3.222", "O -0.364 2.459 1.852", "O 2.032 -1.578 2.013", "H -1.359 -0.307 0.896", "H -2.252 -1.303 -0.293", "H -2.074 0.455 -0.549", "H -0.753 -0.305 -3.422", "H -0.955 -2.026 -2.996", "H 0.664 -1.388 -3.416", "H 2.181 0.419 -1.434", "H 1.471 0.808 0.161", "H 0.835 1.586 -1.311", "H 2.209 -2.377 2.532", "H -0.585 -0.391 3.355", "H -0.153 1.597 2.282", "H -0.628 2.228 0.950", "H -1.541 2.697 -1.130", "H 1.638 -1.899 1.180", "H 0.855 -0.506 2.791"]}, "run_times": ["search by a learned potential (OrbMol-v2) plus a model of solvation (25 atoms): 694 s on 32 vCPUs (AMD EPYC).", "convergence of saddles, with the descents to their ends, by B3LYP-D4 in C-PCM water, in PySCF, 6 runs (25 atoms): 253 to 2,257 s each on 8 vCPUs (AMD EPYC, Intel Xeon).", "relaxation of the lowest candidates by B3LYP-D4 in C-PCM water, in PySCF, 2 runs (25 atoms): 238 to 490 s each on 8 vCPUs (AMD EPYC).", "vibrations by B3LYP-D4 in C-PCM water, in PySCF, 3 runs (25 atoms): 389 to 548 s each on 16 vCPUs (AMD EPYC).", "def2-TZVPD single points in PySCF, in four functionals in SMD water, and in ωB97M-V also in C-PCM and a vacuum, 10 runs (2 to 25 atoms): 5 to 590 s each on 4 vCPUs (AMD EPYC, Intel Xeon).", "search by a learned potential (OrbMol-v2) plus a model of solvation, 3 runs (11 to 14 atoms): 19 to 238 s each on 16 vCPUs (AMD EPYC, Intel Xeon).", "relaxation of the lowest candidates by B3LYP-D4 in C-PCM water, in PySCF, 5 runs (2 to 14 atoms): 12 to 117 s each on 4 vCPUs (AMD EPYC).", "vibrations by B3LYP-D4 in C-PCM water, in PySCF, 5 runs (2 to 14 atoms): 4 to 202 s each on 4 vCPUs (AMD EPYC).", "search by a learned potential (OrbMol-v2) plus a model of solvation, 2 runs (2 atoms): 11 to 13 s each on 4 vCPUs (AMD EPYC)."]}